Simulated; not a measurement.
{"formula": "Sr3La4O9", "space_group": "R3", "property": "spin–orbit splittings at the band edges", "method": {"name": "r²SCAN with spin–orbit coupling", "program": "dft", "known_error": "In our tests on 11 semiconductors with no atom heavier than tellurium, r²SCAN's split-off energies were typically 5% under the measured ones (in Carrier and Wei, arXiv:cond-mat/0403409), while its gaps are usually too narrow, and its spin splittings have had only one test against measurement (Sakano et al., arXiv:1205.3005)."}, "notes": ["The bands, and so the gap, were made self-consistent with spin–orbit coupling, with no atom moved.", "Coordinates of k are in the reciprocal axes of the conventional cell.", "The remaining notes are on the crystal's structure and ground state.", "The gap in r²SCAN is typically 20 to 30% too narrow, by our tests."], "values": {"r²SCAN_gap_without_the_coupling_eV": 3.53, "r²SCAN_gap_with_the_coupling_eV": 3.5, "valence_top_at": "near k = (0, 0.02, 0.04)", "conduction_bottom_at": "Γ", "valence_spin_splitting_meV": 5, "valence_spin_splitting_coefficient_α_eV_Å": 0.1, "conduction_spin_splitting_meV": 0, "conduction_spin_splitting_coefficient_α_eV_Å": "under 0.05"}, "structure": {"cell": {"a": 6.197, "c": 26.864}, "sites": [["Sr", "3a", 0, 0, 0], ["Sr", "3a", 0, 0, 0.1804], ["Sr", "3a", 0, 0, 0.5676], ["La", "3a", 0, 0, 0.3085], ["La", "3a", 0, 0, 0.4365], ["La", "3a", 0, 0, 0.7412], ["La", "3a", 0, 0, 0.8727], ["O", "9b", 0.0002, 0.6186, 0.1522], ["O", "9b", 0.0206, 0.6443, 0.0376], ["O", "9b", 0.0496, 0.3376, 0.9239]], "relaxed_in": "r²SCAN", "starting_structure": "a calculated one from the Alexandria database"}, "ground_state": {"method": "r²SCAN", "program": "dft", "energy_above_hull_meV_per_atom": 113, "magnetic_order": "none"}, "notes_on_the_results": {"notes": ["Without the coupling, neither edge is a threefold level that lies clear of the other bands, so no split-off energy is given.", "Spins at the valence edge: the band's two branches lie 5.0 meV apart. The edge lies 0.026 Å⁻¹ from Γ, where time reversal makes them meet, and 1.4 meV higher than the band there. Near Γ they part by 2αk, with a linear coefficient α of 0.10 eV Å across [0 0 1] and under 0.05 along it. The spins mix Rashba's pattern with a radial one. Their component along any one axis makes up at most 47% of their squared length, with each direction of k weighted by its splitting squared. Rashba's pattern makes up 75% of the spins' squared length, with the same weights.", "Spins at the conduction edge: the band's two branches lie within 1 meV of each other. Near Γ they have no splitting that is linear in k, or one with a coefficient under 0.05 eV Å. The fit gives about 0.007, which is too small to be resolved here.", "The remaining notes are on the crystal's structure and ground state.", "Another structure of this formula, one from the Materials Project in space group Cc, lies 74 meV per atom below the crystal."]}, "run_times": {"this_property": ["r²SCAN+SOC single point with band energies (16 atoms, 32 k-points, with a search for the band edges over many further k-points): 60 s on 16 vCPUs (AMD EPYC)."]}}